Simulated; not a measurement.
{"material": "amorphous Ca₂Sm₂O₅ on GaN", "family": "amorphous insulators on GaN and silicon carbide", "design": {"channel": "GaN", "host": "Ca", "guest": "Sm", "share": 0.5, "nitrogen": 0}, "what": "one cell of amorphous Ca₂Sm₂O₅", "formula": "Ca22Sm22O55", "method": "Quenched from the melt with the learned potential PET-MAD, which also gave the vibrations, and relaxed with its cell in r²SCAN (our DFT code). The gap with vibrations is from one snapshot, so its difference from the gap at rest is noisy. A gap is at Γ. It passes over one filled level for every 20 anions, and up to as many empty ones that are spread over fewer than ten atoms. The optical permittivity is from r²SCAN in VASP.", "check_against_measurements": {"summary": "Barriers for holes were compared with 18 photoemission values from three groups, mostly of simple oxides on GaN. A change of insulator within one group's values was 0.63 eV off, against 1.03 eV for predicting no change, but among the metal oxides alone it was hardly better than predicting no change. Barriers for electrons failed the same check (1.6 eV off, no better than no change), and oxynitrides, the interface's own dipole and the other properties are unchecked.", "properties": {"barrier for holes": {"bar": "missed, with an error in a change of 0.63 eV, where 0.5 was allowed and predicting no change gives 1.03", "least_change_taken_as_resolved": "0.65 eV"}}, "failed": {"barrier for electrons": "an error in a change of 1.63 eV, against a bar of 0.50 and 1.60 for predicting no change"}}, "known_limit": "Against 12 measured cases on GaN and SiC, ten of this method's conduction edges were within about 0.8 eV, as often high as low. MgO's was about 3 eV too low, and that of an oxide of Al and Ti 1.5 eV too high. So a change in the barrier for electrons between insulators was no better than predicting none. Where our DFT code holds a lanthanide's 4f shell in the core, it uses pslibrary's PAW files with an added f projector. That projector was set by agreement with VASP, so a repeat in VASP isn't wholly independent.", "caveats": ["The learned potential treated Sm as Y. DFT has Sm with its 4f shell in the core, so the edges leave out any 4f levels.", "By our own rule, a cell is partly crystallised if its cations' strongest Bragg peak is over half a perfect crystal's. Glassy ones have 0.15 to 0.4 of it, and some lie between.", "The hybrid's gaps of these glasses can miss those of real films by about 2 eV either way. Silica's is 9.9 eV against a measured 8.9 (Afanas'ev and Stesmans, 2000), and MgO's barriers on GaN are 2.3 eV for holes and 0.1 for electrons, against a measured 1.2 and 2.8 (Supardan and colleagues, 2019)."], "quench_ps": 13.8, "partly_crystallised": false, "density_g_cm3": 4.959, "optical_permittivity_zz": 3.536, "gap_ev": {"r2scan": 3.098, "hse06": 4.062, "dielectric_dependent_pbe0": 5.065, "dielectric_dependent_pbe0_with_vibrations": 4.831}, "cations": {"Ca": {"anions_around": 5.182, "median_bond_angstrom": 2.345}, "Sm": {"anions_around": 5.545, "median_bond_angstrom": 2.312}}, "largest_force_left_ev_angstrom": 0.036, "structure_from_learned_potential": {"lattice_angstrom": [[11.812, 0.0, 0.0], [0.0, 11.812, 0.0], [0.0, 0.0, 11.812]], "sites_fractional": [["O", 0.6186, 0.5291, 0.319], ["Ca", 0.0207, 0.6536, 0.597], ["Ca", 0.4162, 0.523, 0.9192], ["O", 0.2748, 0.1501, 0.9271], ["O", 0.9629, 0.8139, 0.0273], ["Sm", 0.2353, 0.9431, 0.5265], ["O", 0.3138, 0.3829, 0.7955], ["Ca", 0.6646, 0.3437, 0.3678], ["Sm", 0.0534, 0.9156, 0.7366], ["O", 0.6054, 0.6828, 0.5535], ["Ca", 0.1917, 0.6885, 0.3402], ["O", 0.6556, 0.1101, 0.8115], ["O", 0.4671, 0.9397, 0.8677], ["O", 0.0549, 0.0591, 0.1479], ["O", 0.2751, 0.8754, 0.1021], ["Ca", 0.4266, 0.7942, 0.2081], ["O", 0.9507, 0.0363, 0.8475], ["O", 0.1892, 0.8551, 0.8629], ["Ca", 0.448, 0.287, 0.5462], ["O", 0.8235, 0.9766, 0.3469], ["Sm", 0.9412, 0.6892, 0.1755], ["Ca", 0.5091, 0.8364, 0.4987], ["O", 0.8481, 0.3847, 0.8659], ["O", 0.4175, 0.4874, 0.5446], ["Sm", 0.6978, 0.8954, 0.2188], ["O", 0.257, 0.2618, 0.5303], ["O", 0.7611, 0.023, 0.0911], ["O", 0.5362, 0.1708, 0.0335], ["Sm", 0.2542, 0.7074, 0.7649], ["Sm", 0.4315, 0.2695, 0.889], ["Ca", 0.562, 0.7594, 0.903], ["Sm", 0.9058, 0.4135, 0.0482], ["O", 0.8912, 0.5037, 0.2306], ["O", 0.6365, 0.2559, 0.5348], ["O", 0.7172, 0.3993, 0.0839], ["O", 0.1139, 0.5466, 0.4552], ["O", 0.5627, 0.872, 0.0864], ["Ca", 0.4237, 0.2418, 0.1746], ["O", 0.3953, 0.9357, 0.6042], ["O", 0.8701, 0.7293, 0.4911], ["O", 0.5604, 0.4124, 0.7977], ["Sm", 0.9505, 0.886, 0.4342], ["Ca", 0.227, 0.4454, 0.5938], ["O", 0.8478, 0.1853, 0.679], ["Sm", 0.8425, 0.7373, 0.8958], ["Ca", 0.2425, 0.2018, 0.7254], ["Ca", 0.1549, 0.2175, 0.0763], ["O", 0.7438, 0.1972, 0.2963], ["Sm", 0.9424, 0.2359, 0.8326], ["Sm", 0.9305, 0.0064, 0.0271], ["O", 0.0926, 0.3947, 0.0226], ["Ca", 0.1459, 0.4466, 0.8466], ["O", 0.9248, 0.9762, 0.597], ["O", 0.049, 0.8152, 0.2876], ["Sm", 0.1941, 0.2169, 0.3673], ["Sm", 0.5128, 0.0245, 0.7087], ["O", 0.1488, 0.8028, 0.6082], ["O", 0.0121, 0.2679, 0.3927], ["O", 0.1867, 0.3642, 0.2491], ["O", 0.6592, 0.9548, 0.6039], ["Sm", 0.614, 0.0106, 0.9721], ["Ca", 0.0168, 0.1618, 0.5752], ["O", 0.1071, 0.6076, 0.1824], ["Sm", 0.443, 0.5045, 0.3601], ["O", 0.7681, 0.7287, 0.2186], ["Ca", 0.9215, 0.1365, 0.2754], ["O", 0.1533, 0.0483, 0.6596], ["Ca", 0.1529, 0.7499, 0.0279], ["Ca", 0.7533, 0.7668, 0.6433], ["Sm", 0.7951, 0.0135, 0.7346], ["Ca", 0.6974, 0.4924, 0.9013], ["Ca", 0.7265, 0.0962, 0.4713], ["Ca", 0.7097, 0.6782, 0.3955], ["O", 0.243, 0.6059, 0.9451], ["O", 0.345, 0.6068, 0.2441], ["O", 0.4678, 0.3268, 0.3414], ["Sm", 0.5375, 0.5638, 0.6742], ["Ca", 0.6835, 0.2773, 0.717], ["O", 0.9142, 0.2152, 0.0364], ["O", 0.0777, 0.2956, 0.7309], ["Sm", 0.6869, 0.5661, 0.1472], ["O", 0.7287, 0.8826, 0.8687], ["O", 0.371, 0.3759, 0.0443], ["O", 0.9324, 0.7655, 0.7428], ["O", 0.5679, 0.6034, 0.0131], ["Ca", 0.7184, 0.2155, 0.1063], ["Sm", 0.0361, 0.4444, 0.3265], ["O", 0.6941, 0.6503, 0.7888], ["O", 0.1506, 0.5753, 0.7086], ["O", 0.4393, 0.1873, 0.7161], ["Sm", 0.3074, 0.9724, 0.9482], ["O", 0.8435, 0.5968, 0.0187], ["O", 0.1107, 0.0395, 0.408], ["Sm", 0.2353, 0.4903, 0.1168], ["Sm", 0.182, 0.9601, 0.244], ["O", 0.2987, 0.8561, 0.3642], ["O", 0.5761, 0.8223, 0.3314], ["O", 0.4318, 0.6652, 0.7793], ["O", 0.2744, 0.1297, 0.2227]]}, "structure_after_r2scan": {"lattice_angstrom": [[12.055, -0.399, -0.228], [-0.399, 11.741, 0.049], [-0.228, 0.049, 12.011]], "sites_fractional": [["O", 0.6349, 0.5099, 0.3268], ["Ca", 0.0264, 0.6529, 0.603], ["Ca", 0.4071, 0.5296, 0.9383], ["O", 0.277, 0.1504, 0.9224], ["O", 0.9824, 0.82, 0.0253], ["Sm", 0.2426, 0.96, 0.5167], ["O", 0.329, 0.3962, 0.8054], ["Ca", 0.6438, 0.3252, 0.3842], ["Sm", 0.0607, 0.9264, 0.7386], ["O", 0.6024, 0.6602, 0.5452], ["Ca", 0.1862, 0.692, 0.3529], ["O", 0.6573, 0.1121, 0.8037], ["O", 0.4781, 0.9329, 0.8571], ["O", 0.0458, 0.0763, 0.1489], ["O", 0.2694, 0.8702, 0.0995], ["Ca", 0.4118, 0.7995, 0.2161], ["O", 0.9661, 0.0549, 0.8424], ["O", 0.2133, 0.8638, 0.8528], ["Ca", 0.434, 0.2878, 0.5514], ["O", 0.8192, 0.9729, 0.3594], ["Sm", 0.9465, 0.6917, 0.1732], ["Ca", 0.5219, 0.8242, 0.503], ["O", 0.8383, 0.3875, 0.848], ["O", 0.4065, 0.4832, 0.5537], ["Sm", 0.6903, 0.8876, 0.2276], ["O", 0.2479, 0.2625, 0.5256], ["O", 0.7594, 0.0252, 0.1121], ["O", 0.5239, 0.1593, 0.0368], ["Sm", 0.2918, 0.7541, 0.7291], ["Sm", 0.4428, 0.2729, 0.8867], ["Ca", 0.5694, 0.757, 0.9103], ["Sm", 0.906, 0.407, 0.0405], ["O", 0.8783, 0.4964, 0.2217], ["O", 0.6153, 0.2255, 0.5437], ["O", 0.7104, 0.3889, 0.0626], ["O", 0.1065, 0.5462, 0.4619], ["O", 0.546, 0.875, 0.0867], ["Ca", 0.4273, 0.244, 0.1794], ["O", 0.3904, 0.8857, 0.6132], ["O", 0.8709, 0.7172, 0.4993], ["O", 0.573, 0.3994, 0.7868], ["Sm", 0.9579, 0.8843, 0.4424], ["Ca", 0.2147, 0.4474, 0.591], ["O", 0.8506, 0.1928, 0.6645], ["Sm", 0.8497, 0.7408, 0.8959], ["Ca", 0.239, 0.2112, 0.7324], ["Ca", 0.1697, 0.2251, 0.0654], ["O", 0.7328, 0.1965, 0.3058], ["Sm", 0.9597, 0.2594, 0.8267], ["Sm", 0.9188, 0.0177, 0.0209], ["O", 0.0714, 0.3605, 0.9662], ["Ca", 0.1668, 0.4668, 0.8415], ["O", 0.9257, 0.9818, 0.6003], ["O", 0.048, 0.8101, 0.2949], ["Sm", 0.1847, 0.2184, 0.3548], ["Sm", 0.5137, 0.0262, 0.6976], ["O", 0.1312, 0.8215, 0.5807], ["O", 0.0014, 0.2562, 0.3947], ["O", 0.1441, 0.3525, 0.2241], ["O", 0.6593, 0.9413, 0.6026], ["Sm", 0.6219, 0.0145, 0.9724], ["Ca", 0.0222, 0.1733, 0.5714], ["O", 0.0999, 0.5931, 0.202], ["Sm", 0.4617, 0.526, 0.3824], ["O", 0.773, 0.7267, 0.2218], ["Ca", 0.9059, 0.1301, 0.2718], ["O", 0.1599, 0.0585, 0.6512], ["Ca", 0.1572, 0.7524, 0.9982], ["Ca", 0.759, 0.7549, 0.6387], ["Sm", 0.8012, 0.0177, 0.7342], ["Ca", 0.6993, 0.4925, 0.8984], ["Ca", 0.7392, 0.0952, 0.4819], ["Ca", 0.7173, 0.6686, 0.3965], ["O", 0.2424, 0.5939, 0.978], ["O", 0.3426, 0.6122, 0.2679], ["O", 0.4537, 0.3363, 0.3516], ["Sm", 0.5268, 0.5567, 0.6893], ["Ca", 0.6984, 0.2815, 0.7149], ["O", 0.8802, 0.2126, 0.0308], ["O", 0.0903, 0.3218, 0.708], ["Sm", 0.6924, 0.5494, 0.1505], ["O", 0.7566, 0.9017, 0.8954], ["O", 0.3614, 0.3714, 0.0584], ["O", 0.9364, 0.7624, 0.7405], ["O", 0.5749, 0.5962, 0.0096], ["Ca", 0.7098, 0.2141, 0.1184], ["Sm", 0.0192, 0.4413, 0.3273], ["O", 0.6905, 0.6614, 0.7919], ["O", 0.1775, 0.6011, 0.7036], ["O", 0.4211, 0.1789, 0.7159], ["Sm", 0.3368, 0.9816, 0.962], ["O", 0.8452, 0.5943, 0.0145], ["O", 0.1095, 0.0364, 0.3991], ["Sm", 0.2433, 0.4985, 0.1413], ["Sm", 0.1702, 0.9582, 0.2303], ["O", 0.2963, 0.8664, 0.3571], ["O", 0.5662, 0.7911, 0.3342], ["O", 0.4362, 0.6657, 0.7977], ["O", 0.2763, 0.1341, 0.2154]]}, "run_times": ["r²SCAN and HSE06 on the channel's crystal in our DFT code (4 atoms): 11 s on 16 vCPUs (Intel Xeon).", "melt, quench and vibrations of the glass with PET-MAD, 6 runs (99 atoms): 1,179 to 1,565 s each on 4 vCPUs (AMD EPYC).", "r²SCAN relaxation of the glass in our DFT code, 6 runs (99 atoms): 153 to 1,030 s each on 16 vCPUs (AMD EPYC, Intel Xeon).", "levels of the glass in our DFT code, once with HSE06 and twice with dielectric-dependent PBE0, 6 runs (99 atoms): 249 to 1,017 s each on 16 vCPUs (AMD EPYC, Intel Xeon).", "melt and quench of the insulator on the channel with PET-MAD, 10 runs (285 atoms): 879 to 1,472 s each on 16 vCPUs (AMD EPYC, Intel Xeon).", "r²SCAN relaxation of the stack in our DFT code, 10 runs (375 atoms): 593 to 1,006 s each on 16 vCPUs (AMD EPYC, Intel Xeon)."]}